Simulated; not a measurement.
{"formula": "BaLaMnN4", "space_group": "P2_1/m", "property": "Bader charges", "method": {"name": "r²SCAN, with Bader's analysis of the density", "program": "our DFT code", "known_error": "In our tests on over 100 crystals, our DFT code's and VASP's mean charges of an element differed by 0.01 e in the median, and by about 0.3 e at most, in perchlorates, where our DFT code's match a calculation with all the electrons."}, "notes": ["Sites are numbered by element in the order of the structure's list, and are given only where an element's atoms differ by 0.05 e or more.", "A Bader charge is not an oxidation state: in a salt it's usually smaller, and in an alloy it also counts how the atoms share the space.", "Our own script averages the atoms' charges, and gives any maximum of the density on a bond between two like atoms of a non-metal or metalloid to those atoms.", "The remaining notes are on the crystal's structure and ground state.", "The gap in r²SCAN is typically 20 to 30% too narrow, by our tests."], "values": {"mean_charges_e": {"Ba": 1.51, "La": 1.96, "Mn": 1.57, "N": -1.26}, "charges_of_unlike_sites_e": {"N1": -1.23, "N2": -1.3, "N3": -1.26}, "mean_basin_volumes_Å3": {"Ba": 25.6, "La": 19.0, "Mn": 7.4, "N": 16.5}}, "structure": {"cell": {"a": 5.916, "b": 5.553, "c": 7.51, "beta": 106.76}, "sites": [["Ba", "2e", 0.2199, 0.25, 0.4321], ["La", "2e", 0.2641, 0.25, 0.9512], ["Mn", "2e", 0.7188, 0.25, 0.8118], ["N", "2e", 0.8818, 0.25, 0.0351], ["N", "2e", 0.9044, 0.25, 0.6779], ["N", "4f", 0.4576, 0.5085, 0.2276]], "relaxed_in": "r²SCAN", "starting_structure": "a calculated one from the Alexandria database"}, "ground_state": {"method": "r²SCAN", "program": "our DFT code", "energy_above_hull_meV_per_atom": 36, "magnetic_order": "none"}, "run_times": {"this_property": ["Our DFT code, r²SCAN single point with Bader charges (14 atoms, 160 k-points): 38 s on 4 vCPUs (AMD EPYC)."]}}